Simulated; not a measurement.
{"place": "1.1 Å from the electrode's outer plane at interface 1", "stack": "monoclinic HfO₂(001) between TaC(001) electrodes", "series": ["The electrode's outermost C site at interface 1, in a stack of monoclinic HfO₂(001) between TaC(001) electrodes, by what takes it", "O in place of C, in a stack of monoclinic HfO₂(001) between TaC(001) electrodes, by its depth"], "model": "The clean cell has 310 atoms and an area of 132 Å², with sides of 11.5 and 11.6 Å. It repeats the electrode and the oxide with no vacuum, so it's a shorted capacitor with two interfaces, whose outer planes of metal are 19.3 Å apart. The electrode is 5 atomic planes of rock-salt TaC(001). It's strained by +1.8% and +0.5% in the plane, to fit the oxide, which has r²SCAN's lattice. The oxide has its exact formula, with no further oxygen for the electrode. From interface 1 to 2, its planes of 10 cations have 13, 17, 20, 20, 20, 18 and 12 O atoms before, between and after them. The electrode has drawn O outwards, so that the oxide's outer layers are rebuilt and have O vacancies of their own. The learned potential PET-MAD annealed its faces from 2200 K, with springs that kept the electrode whole and the layers from mixing. r²SCAN took the lowest of 2 such stacks, tried 14 local disturbances on it (none of the last round lowered it by over 0.06 eV), and relaxed its atoms and period. It is one model, and a real interface has many structures. ", "method": "Plane-wave PAW DFT, with waves that fade out about a cutoff of 510 eV and end at 561, a shifted 2×2×1 k-mesh and 0.2 eV of Gaussian smearing, extrapolated to none. The meta-GGA r²SCAN relaxed all the atoms. The screened hybrid HSE06, the meta-GGA LAK and the GGA PBEsol are single points on its structures. Each functional's last run had a search for lower electronic states, and a free spin unless a note says otherwise. A hybrid gives the oxide the widest gap of these, and is the least suited to the metal. The learned potential PET-MAD relaxed 11 starts at this site. r²SCAN relaxed 1 of the resulting forms. Before r²SCAN's lowest form was chosen, another learned potential relaxed 64 distortions of the best so far, and r²SCAN relaxed 3 of the new forms that it gave. The lattice is the clean stack's. Every formation energy includes r²SCAN's step to a 4×4×1 mesh, which is −0.02 eV. The oxide's band edges are its bulk's in the same functional, lined up by the potential at its inner atoms. The cell is neutral, so any charge on the defect comes from the electrodes, whose Fermi level sets it. Every value is for this cell's 7.5 × 10¹³ defects per cm², with no correction to a lone defect. Inside the oxide that density favours smaller charges, lowers a positive defect's levels and raises a negative one's. No value has vibrations or temperature.", "known_errors": "Against 10 measured barriers for electrons, in stacks with stoichiometric interfaces, HSE06 was 1.34 eV off on average (42% of their size), mostly too low. That failed our check, as it did no better between like cases than predicting no change. Against 8 measured barriers for electrons, in stacks with oxidised interfaces, HSE06 was 0.80 eV off on average (25% of their size), mostly too low. That failed our check, as it did no better between like cases than predicting no change. A defect's shift of the barrier had the measured sign in 9 of 9 cases in HSE06, as a median over sites, though 7 of those medians were under 0.1 eV. No formation energy or size of a shift was checked. Where this model's barriers differ from a real gate's, a defect inside the oxide can take another charge there, and its energy differs by about its charge times that. In r²SCAN, doubling the cell's area (at one k-point) lowered the formation energies of charged defects inside the oxide by 0.07 to 0.21 eV in HfO₂ (four cases, averaging 3.5% of their mean size) and by 0.4 to 0.5 eV in SiO₂ (three, 23%). It moved two in amorphous Al₂O₃ by −0.1 and +0.7 eV, the second of which had rebuilt the small cell's glass, and two at an interface by up to 0.06 eV. A harder search, from other random starts, agreed within 0.02 eV in 22 of 23 sampled cases, and lowered one O vacancy in a glass by 1.4 eV (23%). Both used only PET-MAD. Further starts from another learned potential lowered 5 of 50 cases by over 0.1 eV, by a median of 0.4 eV (19%) and up to 4.8, and the method says whether this case had those. No search annealed, so a lower form can still be missed, above all in a glass.", "notes": ["In r²SCAN O158 has left its site, 2.2 Å from the electrode's outer plane at interface 1, for a place 2.2 Å away and 4.0 Å from the electrode's outer plane at interface 1, in the monoclinic HfO₂. So the values are of the defect together with that rearrangement.", "In r²SCAN the bonding also changed over 5 Å from the defect (Ta119–O131), which is particular to this model, and the bands' shifts include that dipole. Atoms there moved by up to 0.7 Å, so in another cell the energy could differ by half an eV or more.", "The barrier's shift is this form's, and not the defect's in general. In r²SCAN another form, in which no atom has left its site, is 0.33 eV higher, and at this cell's density shifts it by −0.11 eV instead of +0.27."], "conventions": "A formation energy exchanges atoms with O₂ molecules and graphite. A solid element has its r²SCAN structure and no spin. Edges and peaks count from the Fermi level, and the near atoms' places from the defect, with z rising through the oxide from interface 1 to 2. The barrier runs from the Fermi level to the oxide's conduction edge. The bands' shift fades towards a far electrode because the two are shorted. The barrier's shift follows that of the bands back to the nearer interface, and a positive one raises the electrode's effective work function. A peak is one in the density of Kohn–Sham states on the oxide's atoms near the defect, between −5 and +2.8 eV, and isn't a charge transition level. An orbital of both spins that lay wholly on those atoms would count as two states.", "the_site_in_the_clean_stack_in_r²SCAN": [{"atom": "C107", "bonds_angstrom": ["Ta 2.23", "Hf 2.24", "Ta 2.30", "Ta 2.30", "Ta 2.33", "Ta 2.47"], "bader_charge": -2.01}], "agreement_of_the_functionals": {"formation_energy": "the same sign in all, with a spread of 0.56 eV, or 16% of its mean size", "shift_of_the_barrier": "the same sign in all, with a spread of 0.08 eV, or 29% of its mean size"}, "relaxed_structure": {"r²SCAN": {"bonds_angstrom": {"O311": {"Hf143": 1.96, "Ta110": 2.13, "Ta109": 2.2}}, "new_bonds_between_host_atoms_angstrom": {"Ta119–O131": 2.65, "Hf147–O161": 2.33, "O158–Hf173": 2.22, "O158–Hf179": 2.32}, "broken_bonds_angstrom": {"Ta110–O158": 4.22, "Ta130–O131": 2.89, "O134–Hf143": 3.49, "O137–Hf148": 3.24}, "largest_move_of_a_host_atom_angstrom": {"within 5 Å": 2.17, "beyond": 0.74}, "near_atoms_angstrom": {"O311": [0.0, 0.0, 0.0], "Hf143": [0.35, 0.66, 1.81], "Ta110": [-0.82, 1.63, -1.11], "Ta109": [1.89, -0.07, -1.12], "O137": [2.27, 0.6, 1.22], "C105": [1.45, 2.05, -1.13], "O134": [-2.27, -1.41, 0.8], "O153": [0.76, -1.21, 2.51], "Ta118": [-2.85, -1.14, -1.13], "O138": [-0.04, -3.17, 0.94], "C106": [2.08, -2.42, -0.93], "C108": [-3.02, 1.02, -1.01], "Ta117": [0.01, -3.19, -1.14], "Ta87": [-0.41, -0.71, -3.41], "Hf148": [1.91, -2.62, 1.37], "O164": [-1.29, 0.22, 3.3], "C80": [-0.83, 1.52, -3.28]}}}, "other_minima_without_the_electronic_search": {"r²SCAN": [{"eV_higher": 0.33, "bonded_to": "four Ta and one Hf"}, {"eV_higher": 0.71, "bonded_to": "two Hf and two Ta"}, {"eV_higher": 1.16, "bonded_to": "five Ta"}]}, "electrons": {"HSE06": {"those_edges_as_the_layer_of_defects_shifts_them_eV": {"valence": -4.64, "conduction": 1.04}, "peaks_that_it_adds_in_that_gap": "none found", "bader_charges": {"O311": -1.38, "Hf143": 2.53, "Ta110": 1.7, "Ta109": 2.07}, "their_changes_from_the_clean_stack": {"Hf143": -0.01, "Ta110": -0.31, "Ta109": -0.02}, "spin_on_the_near_atoms_muB": 0.0, "shift_of_the_oxide's_bands_eV_by_distance_from_that_interface": {"5 Å": 0.18, "7 Å": 0.21, "10 Å": 0.16, "13 Å": 0.12, "15 Å": 0.05}}, "LAK": {"those_edges_as_the_layer_of_defects_shifts_them_eV": {"valence": -4.0, "conduction": 0.8}, "peaks_that_it_adds_in_that_gap": "none found", "bader_charges": {"O311": -1.37, "Hf143": 2.54, "Ta110": 1.8, "Ta109": 2.18}, "their_changes_from_the_clean_stack": {"Hf143": -0.02, "Ta110": -0.35, "Ta109": -0.04}, "spin_on_the_near_atoms_muB": 0.0, "shift_of_the_oxide's_bands_eV_by_distance_from_that_interface": {"5 Å": 0.18, "7 Å": 0.2, "10 Å": 0.15, "13 Å": 0.11, "15 Å": 0.05}}, "r²SCAN": {"those_edges_as_the_layer_of_defects_shifts_them_eV": {"valence": -3.85, "conduction": 0.74}, "peaks_that_it_adds_in_that_gap": "none found", "bader_charges": {"O311": -1.34, "Hf143": 2.48, "Ta110": 1.7, "Ta109": 2.05}, "their_changes_from_the_clean_stack": {"Hf143": -0.01, "Ta110": -0.29, "Ta109": -0.03}, "spin_on_the_near_atoms_muB": 0.0, "shift_of_the_oxide's_bands_eV_by_distance_from_that_interface": {"5 Å": 0.16, "7 Å": 0.18, "10 Å": 0.14, "13 Å": 0.1, "15 Å": 0.05}}, "PBEsol": {"those_edges_as_the_layer_of_defects_shifts_them_eV": {"valence": -3.39}, "peaks_that_it_adds_in_that_gap": "none found", "bader_charges": {"O311": -1.29, "Hf143": 2.38, "Ta110": 1.6, "Ta109": 1.91}, "their_changes_from_the_clean_stack": {"Hf143": 0.0, "Ta110": -0.25, "Ta109": -0.02}, "spin_on_the_near_atoms_muB": 0.0, "shift_of_the_oxide's_bands_eV_by_distance_from_that_interface": {"5 Å": 0.13, "7 Å": 0.16, "10 Å": 0.12, "13 Å": 0.09, "15 Å": 0.04}}}, "run_times": ["search of the defect's forms with the learned potential PET-MAD (310 atoms): 204 s on 16 vCPUs (AMD EPYC).", "relaxation with r²SCAN, 6 runs (310 atoms): 148 to 1,090 s each on 32 vCPUs (AMD EPYC, Intel Xeon).", "single point with r²SCAN, 4 runs (310 atoms): 524 to 1,828 s each on 32 vCPUs (AMD EPYC, Intel Xeon).", "relaxations with a learned potential, and not DFT (310 atoms): 14 s on one shared H100.", "single point with HSE06, 2 runs (310 atoms): 305 to 371 s each on one H200.", "single point with LAK, 2 runs (310 atoms): 1,358 to 2,050 s each on 32 vCPUs (AMD EPYC).", "single point with PBEsol, 2 runs (310 atoms): 994 to 1,147 s each on 32 vCPUs (AMD EPYC, Intel Xeon)."]}